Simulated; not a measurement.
{"formula": "Li2CdI4", "space_group": "I-4", "property": "orbital make-up of the electronic states", "method": {"name": "r²SCAN+rVV10, with Löwdin's projections of the states", "program": "our DFT code", "known_error": "In our tests on 61 crystals, our DFT code and VASP agreed within 0.05 eV on a centre and 1 point on a share nine times in ten, but another choice of orbitals often changes a share by 10 to 60% of itself, and typically moves a centre by 0.1 eV, or by 0.3 for an early metal's d and 0.7 for a metal's p."}, "notes": ["Our DFT code projects the states on free atoms' orbitals, made orthogonal by Löwdin's method, and our own script averages over energy, so counts and shares are approximate.", "A shell's centre is the mean energy of the middle 80% of its filled states, over all its element's atoms, and its marks are the means around their 10% and 90% points. Its count includes its share of the bonds, so a formally empty shell has one too.", "In our tests against measurement (in arXiv:1505.05245 and arXiv:2007.11150), r²SCAN put the d states of Zn and Cd 1.6 to 3.2 eV too high.", "Energies are from the valence-band top, and states are counted down to −17 eV. A shell may have gaps between its marks, so its centre is a mean and needn't be a level. Weight in a distant band can pull a mark far out, and the centre too.", "The shares of the highest filled and the lowest empty state are means over any states that are degenerate with them. Those within 0.3 eV can differ, since a flatter band nearby can outweigh that state.", "These states are calculated without spin–orbit coupling, which would split I 5p.", "The remaining notes are on the crystal's structure and ground state.", "The gap of a halide in r²SCAN+rVV10 is typically 25 to 35% too narrow, by our tests.", "With spin–orbit coupling a gap in r²SCAN+rVV10 is usually too narrow, so it needn't be nearer the real one than the gap without."], "caution": "Some of these results are doubtful; see the notes after them.", "structure": {"cell": {"a": 6.277, "c": 12.663}, "sites": [["Li", "2a", 0, 0, 0], ["Li", "2c", 0, 0.5, 0.25], ["Cd", "2b", 0, 0, 0.5], ["I", "8g", 0.2365, 0.2555, 0.8683]], "relaxed_in": "r²SCAN+rVV10", "starting_structure": "a calculated one from the Open Quantum Materials Database"}, "values": {"filled_shells": {"Cd 4d": {"electrons_per_atom": 10.0, "centre_eV": -7.55, "lower_mark_eV": -7.6, "upper_mark_eV": -7.5}, "I 5p": {"electrons_per_atom": 5.6, "centre_eV": -1.2, "lower_mark_eV": -2.5, "upper_mark_eV": -0.3}}, "shares_within_0.3_eV_of_the_valence_band_top_percent": {"I 5p": 98, "Cd 4d": 1, "the rest": 1}, "shares_within_0.3_eV_of_the_conduction_band_bottom_percent": {"I 5p": 26, "the rest": 74}, "shares_of_the_highest_filled_state_percent": {"I 5p": 98, "Cd 4d": 1, "the rest": 1}, "shares_of_the_lowest_empty_state_percent": {"I 5p": 21, "the rest": 79}}, "ground_state": {"method": "r²SCAN+rVV10", "program": "our DFT code", "energy_above_hull_meV_per_atom": 18, "magnetic_order": "none"}, "notes_on_the_results": {"notes": ["The rest of the states lies in shells that aren't named, such as most elements' outer s, or in no orbital, as between the atoms. At the conduction-band bottom it is so large that the named shells are a poor description. Most metals' empty p shells aren't projected on, so their neighbours' counts and shares take in part of that weight."]}, "run_times": {"this_property": ["Our DFT code, r²SCAN+rVV10 single point with density of states (7 atoms, 5×5×5 k-mesh, 10×10×10 k-mesh for the density of states): 33 s on 16 vCPUs (Intel Xeon)."]}}